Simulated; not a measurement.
{"material": "amorphous Sr₀.₈Ca₀.₂O₁ on 4H-SiC", "family": "amorphous insulators on GaN and silicon carbide", "design": {"channel": "4H-SiC", "host": "Sr", "guest": "Ca", "share": 0.2, "nitrogen": 0}, "what": "one cell of amorphous Sr₀.₈Ca₀.₂O₁", "formula": "Ca10Sr40O50", "method": "Quenched from the melt with the learned potential PET-MAD, which also gave the vibrations, and relaxed with its cell in r²SCAN (our DFT code). The gap with vibrations is from one snapshot, so its difference from the gap at rest is noisy. A gap is at Γ. It passes over one filled level for every 20 anions, and up to as many empty ones that are spread over fewer than ten atoms. Our DFT code is version 0.2.0, and VASP is version 6.6.1, in our patched build r10. PET-MAD gives forces in two ways, as the gradient of its energy and by a quicker direct prediction, which needn't agree with it. This cell was quenched with the gradient, and the glasses in the method's own check against measurements with the direct forces. The optical permittivity is from r²SCAN in VASP.", "check_against_measurements": {"summary": "Barriers for holes were compared with 18 photoemission values from three groups, mostly of simple oxides on GaN. A change of insulator within one group's values was 0.63 eV off, against 1.03 eV for predicting no change, but among the metal oxides alone it was hardly better than predicting no change. Barriers for electrons failed the same check (1.6 eV off, no better than no change), and oxynitrides, the interface's own dipole and the other properties are unchecked.", "properties": {"barrier for holes": {"bar": "missed, with an error in a change of 0.63 eV, where 0.5 was allowed and predicting no change gives 1.03", "least_change_taken_as_resolved": "0.65 eV"}}, "failed": {"barrier for electrons": "an error in a change of 1.63 eV, against a bar of 0.50 and 1.60 for predicting no change"}}, "known_limit": "Against 12 measured cases on GaN and SiC, ten of this method's conduction edges were within about 0.8 eV, as often high as low. MgO's was about 3 eV too low, and that of an oxide of Al and Ti 1.5 eV too high. So a change in the barrier for electrons between insulators was no better than predicting none.", "caveats": ["By our own rule, a cell is partly crystallised if its cations' strongest Bragg peak is over half a perfect crystal's. Glassy ones have 0.15 to 0.4 of it, and some lie between.", "The hybrid's gaps of these glasses can miss those of real films by about 2 eV either way. Silica's is 9.9 eV against a measured 8.9 (Afanas'ev and Stesmans, 2000), and MgO's barriers on GaN are 2.3 eV for holes and 0.1 for electrons, against a measured 1.2 and 2.8 (Supardan and colleagues, 2019)."], "quench_ps": 13.8, "partly_crystallised": false, "density_g_cm3": 3.925, "optical_permittivity_zz": 3.273, "gap_ev": {"r2scan": 2.471, "hse06": 3.377, "dielectric_dependent_pbe0": 4.551, "dielectric_dependent_pbe0_with_vibrations": 4.354}, "cations": {"Ca": {"anions_around": 4.4, "median_bond_angstrom": 2.281}, "Sr": {"anions_around": 4.725, "median_bond_angstrom": 2.469}}, "largest_force_left_ev_angstrom": 0.018, "structure_from_learned_potential": {"lattice_angstrom": [[12.568, 0.0, 0.0], [0.0, 12.568, 0.0], [0.0, 0.0, 12.568]], "sites_fractional": [["Sr", 0.4778, 0.4046, 0.9387], ["Sr", 0.3147, 0.8858, 0.8145], ["O", 0.1983, 0.2949, 0.6236], ["Ca", 0.4837, 0.9201, 0.5533], ["Ca", 0.3158, 0.6223, 0.993], ["O", 0.729, 0.7415, 0.3899], ["Sr", 0.6085, 0.1327, 0.4426], ["Ca", 0.2483, 0.2159, 0.91], ["O", 0.4662, 0.3058, 0.505], ["O", 0.556, 0.7666, 0.1704], ["Sr", 0.6313, 0.6262, 0.4994], ["O", 0.1776, 0.0947, 0.4518], ["Sr", 0.1838, 0.7444, 0.1433], ["Ca", 0.715, 0.7025, 0.2165], ["O", 0.8199, 0.2096, 0.0568], ["Sr", 0.929, 0.1442, 0.9179], ["O", 0.8513, 0.292, 0.8024], ["Sr", 0.4355, 0.6802, 0.287], ["Sr", 0.3, 0.741, 0.5856], ["O", 0.6632, 0.7748, 0.8673], ["Sr", 0.1875, 0.9936, 0.0443], ["Sr", 0.8007, 0.1652, 0.2376], ["Sr", 0.6224, 0.4219, 0.23], ["O", 0.9701, 0.2062, 0.3095], ["O", 0.7201, 0.0223, 0.3297], ["O", 0.9637, 0.6707, 0.604], ["O", 0.6646, 0.3967, 0.9137], ["O", 0.0053, 0.9765, 0.9811], ["Sr", 0.7201, 0.9094, 0.7429], ["O", 0.6577, 0.9785, 0.5715], ["Sr", 0.0561, 0.679, 0.8198], ["O", 0.0274, 0.6819, 0.2573], ["Ca", 0.6282, 0.3795, 0.4892], ["O", 0.2991, 0.5916, 0.1843], ["Ca", 0.538, 0.6785, 0.7726], ["Sr", 0.8157, 0.1569, 0.6703], ["Sr", 0.515, 0.8312, 0.0008], ["Sr", 0.9722, 0.8641, 0.2527], ["Sr", 0.1099, 0.29, 0.4473], ["Sr", 0.0253, 0.3177, 0.7243], ["O", 0.9071, 0.8286, 0.7792], ["O", 0.0764, 0.2676, 0.9162], ["Sr", 0.3663, 0.4529, 0.4456], ["Sr", 0.2756, 0.9579, 0.3559], ["Sr", 0.9023, 0.639, 0.4233], ["Sr", 0.101, 0.544, 0.582], ["O", 0.7645, 0.0508, 0.8488], ["O", 0.1617, 0.8183, 0.7155], ["O", 0.7447, 0.5418, 0.1366], ["O", 0.2955, 0.5576, 0.586], ["O", 0.6538, 0.5707, 0.6923], ["O", 0.2873, 0.4446, 0.96], ["O", 0.4455, 0.8072, 0.6884], ["O", 0.942, 0.2487, 0.557], ["O", 0.5255, 0.5279, 0.3703], ["O", 0.1043, 0.4951, 0.7619], ["O", 0.0076, 0.0331, 0.6614], ["Sr", 0.1014, 0.4573, 0.9525], ["Ca", 0.7648, 0.9014, 0.4456], ["Sr", 0.1186, 0.513, 0.2694], ["O", 0.0269, 0.4715, 0.427], ["Sr", 0.8718, 0.3556, 0.4186], ["O", 0.5582, 0.0262, 0.0608], ["O", 0.8404, 0.7884, 0.1275], ["O", 0.2489, 0.3535, 0.3269], ["Sr", 0.4849, 0.2086, 0.6707], ["Sr", 0.3442, 0.1897, 0.4241], ["Sr", 0.9334, 0.6175, 0.0936], ["O", 0.1572, 0.9162, 0.2171], ["Sr", 0.0657, 0.2446, 0.1471], ["Sr", 0.315, 0.3932, 0.1497], ["O", 0.2512, 0.1801, 0.0877], ["O", 0.7624, 0.5024, 0.4687], ["O", 0.4904, 0.3307, 0.1212], ["O", 0.6931, 0.2834, 0.3495], ["O", 0.9409, 0.8881, 0.4461], ["O", 0.2171, 0.0442, 0.8438], ["O", 0.3975, 0.2795, 0.8182], ["Ca", 0.9985, 0.8456, 0.6126], ["Sr", 0.8385, 0.8784, 0.964], ["O", 0.4478, 0.0679, 0.3165], ["O", 0.4807, 0.611, 0.9246], ["Sr", 0.9907, 0.076, 0.4647], ["O", 0.1193, 0.6501, 0.9929], ["Sr", 0.2073, 0.1002, 0.6451], ["O", 0.3177, 0.8222, 0.9951], ["Sr", 0.2866, 0.4249, 0.7344], ["Sr", 0.6621, 0.1642, 0.9592], ["Sr", 0.8415, 0.3879, 0.9857], ["Ca", 0.7148, 0.3964, 0.7451], ["O", 0.0232, 0.4278, 0.1271], ["O", 0.8738, 0.5755, 0.9043], ["O", 0.3938, 0.0669, 0.5791], ["O", 0.3873, 0.8131, 0.4286], ["Ca", 0.0562, 0.9512, 0.8095], ["Sr", 0.5784, 0.9463, 0.235], ["O", 0.6647, 0.2675, 0.6261], ["Sr", 0.8233, 0.6526, 0.7379], ["Sr", 0.678, 0.5929, 0.9645], ["Sr", 0.4338, 0.1507, 0.1406]]}, "structure_after_r2scan": {"lattice_angstrom": [[12.689, 0.017, 0.094], [0.017, 12.639, 0.077], [0.094, 0.077, 12.413]], "sites_fractional": [["Sr", 0.4785, 0.4056, 0.9351], ["Sr", 0.3116, 0.8868, 0.8155], ["O", 0.1969, 0.293, 0.6231], ["Ca", 0.4816, 0.9201, 0.5547], ["Ca", 0.318, 0.623, 0.9931], ["O", 0.7335, 0.7392, 0.3945], ["Sr", 0.6048, 0.1328, 0.4398], ["Ca", 0.245, 0.2149, 0.9075], ["O", 0.469, 0.3027, 0.5032], ["O", 0.5583, 0.7691, 0.1726], ["Sr", 0.6332, 0.623, 0.5021], ["O", 0.1784, 0.0944, 0.4517], ["Sr", 0.1836, 0.7433, 0.1431], ["Ca", 0.7141, 0.7018, 0.2193], ["O", 0.8239, 0.2093, 0.0557], ["Sr", 0.9306, 0.1418, 0.9143], ["O", 0.8511, 0.2923, 0.8016], ["Sr", 0.4358, 0.6807, 0.2873], ["Sr", 0.3004, 0.7407, 0.587], ["O", 0.664, 0.7751, 0.8664], ["Sr", 0.1835, 0.9951, 0.0467], ["Sr", 0.8035, 0.1644, 0.2388], ["Sr", 0.6217, 0.4199, 0.2248], ["O", 0.9715, 0.2065, 0.3089], ["O", 0.7159, 0.0227, 0.3267], ["O", 0.9668, 0.6714, 0.6055], ["O", 0.6663, 0.3962, 0.916], ["O", 0.0034, 0.9753, 0.9846], ["Sr", 0.7214, 0.9122, 0.7427], ["O", 0.6537, 0.977, 0.5703], ["Sr", 0.053, 0.6773, 0.8174], ["O", 0.0276, 0.6793, 0.2603], ["Ca", 0.6295, 0.3773, 0.4887], ["O", 0.2996, 0.5913, 0.1856], ["Ca", 0.5387, 0.6813, 0.7753], ["Sr", 0.8148, 0.1594, 0.67], ["Sr", 0.5153, 0.8311, 0.0], ["Sr", 0.9719, 0.8614, 0.2536], ["Sr", 0.1099, 0.2896, 0.4454], ["Sr", 0.0241, 0.3206, 0.7219], ["O", 0.9065, 0.8289, 0.7797], ["O", 0.0741, 0.2699, 0.9177], ["Sr", 0.3711, 0.4519, 0.443], ["Sr", 0.2752, 0.9587, 0.3546], ["Sr", 0.9016, 0.6351, 0.4259], ["Sr", 0.1045, 0.5472, 0.5777], ["O", 0.7664, 0.0519, 0.8498], ["O", 0.1607, 0.8188, 0.7146], ["O", 0.7453, 0.543, 0.1377], ["O", 0.2974, 0.5571, 0.583], ["O", 0.6542, 0.5727, 0.6987], ["O", 0.2888, 0.4486, 0.9579], ["O", 0.4423, 0.8067, 0.6916], ["O", 0.9423, 0.2481, 0.5559], ["O", 0.5304, 0.5287, 0.369], ["O", 0.1051, 0.4944, 0.7585], ["O", 0.0081, 0.0333, 0.664], ["Sr", 0.1042, 0.4601, 0.9519], ["Ca", 0.7628, 0.9017, 0.444], ["Sr", 0.1194, 0.5123, 0.2688], ["O", 0.026, 0.4694, 0.4285], ["Sr", 0.8728, 0.3556, 0.416], ["O", 0.5571, 0.0275, 0.056], ["O", 0.8411, 0.7861, 0.1305], ["O", 0.2521, 0.3556, 0.3297], ["Sr", 0.4853, 0.2056, 0.6725], ["Sr", 0.3432, 0.19, 0.4264], ["Sr", 0.9328, 0.6162, 0.0952], ["O", 0.156, 0.9127, 0.2197], ["Sr", 0.0613, 0.2453, 0.14], ["Sr", 0.3138, 0.3921, 0.1483], ["O", 0.2477, 0.1801, 0.0865], ["O", 0.764, 0.4987, 0.4772], ["O", 0.4878, 0.33, 0.1192], ["O", 0.6951, 0.2835, 0.3479], ["O", 0.9373, 0.8932, 0.4466], ["O", 0.2127, 0.044, 0.8456], ["O", 0.3954, 0.2791, 0.8186], ["Ca", 0.9978, 0.8467, 0.6119], ["Sr", 0.8368, 0.8795, 0.966], ["O", 0.4454, 0.07, 0.3139], ["O", 0.484, 0.6112, 0.9298], ["Sr", 0.9925, 0.0768, 0.4645], ["O", 0.1199, 0.6506, 0.9923], ["Sr", 0.2047, 0.0999, 0.6462], ["O", 0.3192, 0.8221, 0.9979], ["Sr", 0.2854, 0.4226, 0.7315], ["Sr", 0.666, 0.1681, 0.9593], ["Sr", 0.8448, 0.3871, 0.9816], ["Ca", 0.7161, 0.3978, 0.7433], ["O", 0.024, 0.4292, 0.1277], ["O", 0.8774, 0.575, 0.9031], ["O", 0.3923, 0.0661, 0.5828], ["O", 0.3869, 0.815, 0.4284], ["Ca", 0.0556, 0.9475, 0.8111], ["Sr", 0.5758, 0.9487, 0.2329], ["O", 0.6635, 0.2678, 0.63], ["Sr", 0.8222, 0.6558, 0.7385], ["Sr", 0.6798, 0.591, 0.9639], ["Sr", 0.4305, 0.1502, 0.1343]]}, "run_times": ["r²SCAN and HSE06 on the channel's crystal in our DFT code (8 atoms): 8 s on 16 vCPUs (Intel Xeon).", "melt and quench of the insulator on the channel with PET-MAD, 10 runs (280 atoms): 740 to 1,769 s each on 16 vCPUs (AMD EPYC, Intel Xeon).", "r²SCAN relaxation of the stack in our DFT code, 10 runs (376 atoms): 290 to 1,517 s each on 16 vCPUs (AMD EPYC, Intel Xeon).", "melt, quench and vibrations of the glass with PET-MAD, on its energy's gradient, 6 runs (100 atoms): 2,839 to 3,396 s each on 4 vCPUs (AMD EPYC).", "r²SCAN relaxation of the glass in our DFT code, 6 runs (100 atoms): 199 to 659 s each on 16 vCPUs (AMD EPYC, Intel Xeon).", "levels of the glass in our DFT code, once with HSE06 and twice with dielectric-dependent PBE0, 6 runs (100 atoms): 267 to 652 s each on 16 vCPUs (AMD EPYC, Intel Xeon)."]}